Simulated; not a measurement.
{"formula": "Mg6PtAu2", "space_group": "Immm", "property": "electric field gradients and quadrupole couplings", "method": {"name": "r²SCAN", "program": "dft", "known_error": "In our tests on 74 crystals, 83 quadrupole couplings of various elements lay typically 10% from the measured ones, and within 25% four times in five, though small ones can be far off."}, "notes": ["Spin–orbit coupling is left out, which can move the gradients at and beside Pt and Au. In our tests it moved some heavy elements' by next to nothing, and Bi's in Bi₂Se₃ by over half."], "caution": "Some of these results are doubtful; see the notes after them.", "values": {"sites": null}, "structure": {"cell": {"a": 4.477, "b": 6.363, "c": 13.424}, "sites": [["Mg", "4g", 0, 0.2397, 0], ["Mg", "8l", 0, 0.2548, 0.3374], ["Pt", "2b", 0, 0.5, 0.5], ["Au", "4j", 0.5, 0, 0.3332]], "relaxed_in": "r²SCAN", "starting_structure": "a calculated one from the Alexandria database"}, "ground_state": {"method": "r²SCAN", "program": "dft", "energy_above_hull_meV_per_atom": 72, "magnetic_order": "none"}, "notes_on_the_results": {"notes": ["The gradients are for atoms at rest. Vzz is the tensor's principal value of largest size, in 10²¹ V/m², and η its asymmetry. C_Q is the size of eQVzz/h, for ¹⁹⁷Au, which has spin 3/2 and Q = +547 mb (Stone, IAEA, INDC(NDS)-0833, 2021). A site's number counts its element's sites in the structure's order. None is given as a value, since a gradient at Au didn't settle.", "The gradient at Au didn't settle, since its Vzz of about +1.21 changes by 0.62 on a coarser mesh of k-points.", "Vzz at other sites: Mg1 −0.56, Mg2 −0.54, Pt +0.91. Vzz at Pt is unsure, since it changes much with the k-points.", "At another element's site that isn't called unsure, a coarser mesh of k-points may change the gradient by up to a quarter, or by 0.04 × 10²¹ V/m² where it is small.", "The remaining notes are on the crystal's structure and ground state.", "Another structure of this formula, one built by analogy with a form of Mg₆PtTl₂, in space group P-62m, lies 70 meV per atom below the crystal."]}, "run_times": {"this_property": ["r²SCAN single point with electric field gradients, 2 runs (9 atoms, 800 eV cutoff): 14 s (960 k-points) and 27 s (1,944 k-points) on 16 vCPUs (AMD EPYC)."]}}